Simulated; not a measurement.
{"formula": "CuNi2Fe3(PO4)6", "space_group": "R3", "property": "electric field gradients and quadrupole couplings", "method": {"name": "r²SCAN+U (U = 3 eV on Cu, 2.4 eV on Ni and 2.5 eV on Fe)", "program": "our DFT code", "known_error": "In our tests on 74 crystals, none a known magnet or with a U, 83 quadrupole couplings lay typically 10% from the measured ones, but small ones can be far off, and in four salts with nearly degenerate d orbitals Fe's Mössbauer splittings were mostly 1.6 to 3 times too large."}, "notes": ["The gradients are for atoms at rest. Vzz is the tensor's principal value of largest size. A coupling is the size of eQVzz/h, for the isotope's tabulated quadrupole moment Q (Stone, IAEA, INDC(NDS)-0833, 2021). A site's number counts its element's sites in the structure's order.", "The gradients are those of the magnetic state, whose order, uneven filling of the orbitals or slight distortion can give a site a gradient or an asymmetry that the structure's symmetry forbids. Where it makes a site's atoms differ, the largest is given. An NQR line leaves out the hyperfine field of that order, which would split it.", "The remaining notes are on the crystal's structure and ground state.", "r²SCAN+U can choose the wrong magnetic order, or give one to a crystal that really has none."], "caution": "Some of these results are doubtful; see the notes after them.", "structure": {"cell": {"a": 8.515, "c": 20.308}, "sites": [["Cu", "3a", 0, 0, 0.0035], ["Ni", "3a", 0, 0, 0.1444], ["Ni", "3a", 0, 0, 0.6446], ["Fe", "3a", 0, 0, 0.2878], ["Fe", "3a", 0, 0, 0.5002], ["Fe", "3a", 0, 0, 0.7883], ["P", "9b", 0.0369, 0.6674, 0.0604], ["P", "9b", 0.0391, 0.3719, 0.562], ["O", "9b", 0.0063, 0.2023, 0.9583], ["O", "9b", 0.0101, 0.8083, 0.4556], ["O", "9b", 0.0176, 0.1809, 0.5705], ["O", "9b", 0.0199, 0.8384, 0.0706], ["O", "9b", 0.138, 0.6712, 0.9984], ["O", "9b", 0.1433, 0.4661, 0.5001], ["O", "9b", 0.1663, 0.6781, 0.385], ["O", "9b", 0.1676, 0.4847, 0.8853]], "relaxed_in": "r²SCAN+U (U = 3 eV on Cu, 2.4 eV on Ni and 2.5 eV on Fe)", "starting_structure": "a calculated one from the Alexandria database"}, "values": {"sites": {"Cu": {"Vzz_1e21_V_per_m2": 1.37, "asymmetry": 0.0, "Vzz_axis": "along c", "isotope": "63Cu", "quadrupole_coupling_size_MHz": 7.27, "highest_NQR_line_MHz": 3.63}, "Ni1": {"Vzz_1e21_V_per_m2": 0.09, "asymmetry": 0.0, "isotope": "61Ni", "quadrupole_coupling_size_MHz": 0.336, "highest_NQR_line_MHz": 0.168}, "Ni2": {"Vzz_1e21_V_per_m2": 0.12, "asymmetry": 0.0, "isotope": "61Ni", "quadrupole_coupling_size_MHz": 0.467, "highest_NQR_line_MHz": 0.234}, "Fe1": {"Vzz_1e21_V_per_m2": 1.71, "asymmetry": 0.0}, "Fe2": {"Vzz_1e21_V_per_m2": 1.2, "asymmetry": 0.0}, "Fe3": {"Vzz_1e21_V_per_m2": 1.01, "asymmetry": 0.0}, "P1": {"Vzz_1e21_V_per_m2": 1.3, "asymmetry": 0.41}, "P2": {"Vzz_1e21_V_per_m2": 1.32, "asymmetry": 0.68}, "O1": {"Vzz_1e21_V_per_m2": 10.2, "asymmetry": 0.17, "isotope": "17O", "quadrupole_coupling_size_MHz": 6.29, "highest_NQR_line_MHz": 1.88}, "O2": {"Vzz_1e21_V_per_m2": 10.1, "asymmetry": 0.19, "isotope": "17O", "quadrupole_coupling_size_MHz": 6.24, "highest_NQR_line_MHz": 1.86}, "O3": {"Vzz_1e21_V_per_m2": -10.2, "asymmetry": 0.64, "isotope": "17O", "quadrupole_coupling_size_MHz": 6.29, "highest_NQR_line_MHz": 1.77}, "O4": {"Vzz_1e21_V_per_m2": -10.7, "asymmetry": 0.68, "isotope": "17O", "quadrupole_coupling_size_MHz": 6.6, "highest_NQR_line_MHz": 1.84}, "O5": {"Vzz_1e21_V_per_m2": 10.0, "asymmetry": 0.32, "isotope": "17O", "quadrupole_coupling_size_MHz": 6.21, "highest_NQR_line_MHz": 1.83}, "O6": {"Vzz_1e21_V_per_m2": 9.77, "asymmetry": 0.17, "isotope": "17O", "quadrupole_coupling_size_MHz": 6.05, "highest_NQR_line_MHz": 1.8}, "O7": {"Vzz_1e21_V_per_m2": -9.62, "asymmetry": 0.82, "isotope": "17O", "quadrupole_coupling_size_MHz": 5.96, "highest_NQR_line_MHz": 1.62}, "O8": {"Vzz_1e21_V_per_m2": -9.58, "asymmetry": 0.86, "isotope": "17O", "quadrupole_coupling_size_MHz": 5.93, "highest_NQR_line_MHz": 1.61}}}, "ground_state": {"method": "r²SCAN+U", "program": "our DFT code", "energy_above_hull_meV_per_atom": 102, "magnetic_order": "ferrimagnetic"}, "notes_on_the_results": {"notes": ["By Löwdin's projections, Cu's d orbitals hold 8.94 electrons, and dxy + dx²−y² − (dxz + dyz)/2 − dz² is +0.01, with z along the axis of Vzz. These counts move charge from anions to cations, so they compare only between sites with like neighbours, and to about 0.03 electron. A positive imbalance makes Vzz more positive, but uneven p orbitals, which aren't counted, often outweigh it.", "The gradient at Ni1 and Ni2 is less sure than the known error says. In our repeats of gradients over 0.3 × 10²¹ V/m² that passed our other checks, our DFT code's and VASP's sizes differed by over a quarter at 17 of 48 sites of Ni and 12 of 44 of Ir, against 4% of all others.", "At Ni1, Ni2, Fe1, Fe2, Fe3, P1, P2, O1, O2, O3, O4, O5, O6, O7 and O8, a coarser mesh of k-points may change the gradient by up to a quarter, or by 0.04 × 10²¹ V/m² where it is small.", "Where the asymmetry is near 1, Vzz's sign and axis say little.", "The remaining notes are on the crystal's structure and ground state.", "The electrons with a U may settle in several states, and this is the lowest that a search found in this cell.", "The ground state's Fermi level lies about 0.2 eV below a gap of about 1.0 eV, with 2 holes between them for every 36 atoms.", "The crystal comes out as a metal with its U, which suits insulators: a U favours moments, and an order of charges or orbitals that would open a gap can be missed."]}, "run_times": {"this_property": ["Our DFT code, r²SCAN+U single point with electric field gradients, 2 runs (36 atoms, spin-polarised): 1.8 min (5×5×5 k-mesh) and 2.3 min (6×6×6 k-mesh) on 16 vCPUs (AMD EPYC).", "Our DFT code, r²SCAN+U single point (36 atoms, 6×6×6 k-mesh, spin-polarised): 3.1 min on 16 vCPUs (AMD EPYC).", "Together these used 1.9 vCPU-hours."]}}